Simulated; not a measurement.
{"material": "amorphous SiO₂/largely crystalline HfO₂ with an oxide layer of 75% Ba and 25% Nb", "family": "dipole layers between amorphous silica and largely crystalline hafnia", "design": {"dopant": "Nb", "codopant": "Ba", "share": 75}, "added_cations_1e14_per_cm2": {"Ba": 5.44, "Nb": 1.81}, "method": "Learned potentials made this structure. NEP89 quenched the two films, and PET-MAD relaxed them, and then, with every mass set to 25 u, melted the middle of the stack at 5000 K, held it at 3200 K for 4.5 ps, cooled it to 1400 K in 9 ps and then to 100 K, and relaxed it. r²SCAN at 500 eV (PAW, Γ point, dipole correction) then relaxed it for up to 12 steps, towards 0.12 eV/Å. Atoms tagged 0 stayed where the potentials put them, and those tagged 2 moved as one body. The undoped stacks' and crystalline oxides' values were calculated beforehand in the DFT code, with the same PAW files. A threshold shift is the vacuum step of a blank, which is the same stack with a layer of HfO₂, less this stack's.", "check_against_measurements": "This method missed its check: for six elements, differences between mean shifts were 0.32 V off, where 0.25 was allowed and predicting no change gives 0.44. That supports a large change's direction, and not its size. The other quantities are unchecked. No measured shift was compared for Ba. No measured shift was compared for Nb.", "limits": "There is no silicon channel, gate metal or fixed charge, and the layer was put at the interface by hand. The potentials have no explicit long-range electrostatics. PET-MAD's energies favour large dipoles more than r²SCAN's do, so it probably exaggerates differences between layers. The slab's free faces can set its gap. The melt's height is fixed by an assumed volume for each oxide, which the added thickness mostly repeats.", "note": "This is one small glass. Its step scatters from glass to glass by 0.6 to 1.2 V, depending on the layer, so only the mean of many is a prediction. A state's shares are as the DFT code divides it among the atoms, and another division would give other shares.", "zero_of_the_shifts": "The blank only adds HfO₂ to HfO₂, which should shift nothing, yet its vacuum step lies 0.26 ± 0.05 V from that of the stack with no layer, for an unknown cause. So the zero of these shifts is unsure by about that much, and those from the blank were mostly more negative than the measured ones.", "threshold_shift_of_all_cells_V": {"mean": -1.18, "standard_error": 0.075, "cells": 127, "mean_from_the_stack_with_no_layer": -0.92}, "r2SCAN": {"vacuum_step_hafnia_less_silica_eV": -1.376, "slab_gap_eV": 4.327, "highest_filled_state_shares": {"O": 0.95, "Si": 0.0, "Hf": 0.04, "Ba": 0.0, "Nb": 0.0}, "lowest_empty_state_shares": {"O": 0.4, "Si": 0.0, "Hf": 0.51, "Ba": 0.0, "Nb": 0.09}, "threshold_shift_V": 0.086, "largest_force_left_eV_per_angstrom": 0.095, "dopants": {"Ba": {"effective_coordination_number": 5.66, "oxygen_bond_angstrom": 2.727, "share_of_its_oxygens_on_Si": 0.55, "share_of_its_oxygens_on_Hf": 0.45}, "Nb": {"effective_coordination_number": 4.1, "oxygen_bond_angstrom": 1.873, "share_of_its_oxygens_on_Si": 0.22, "share_of_its_oxygens_on_Hf": 0.44}}, "Si_O_Si_bridges": 43, "oxygens_on_one_Si": 11, "O_O_bonds": 0}, "structure_from_the_learned_potentials": {"cell_angstrom": [10.5, 10.5, 30.0], "elements": "O Si O Si O O O Si Si Si Si O O O O O O O Si O O O O O O O O Si Si O O O Si Si Si Si O O O O O Si O Si Si O O Si O O O Si Si Si O O Si O O O O O O O O O O Si Si O O Si O O O Hf Hf O O O O Hf Hf O O Hf O O O Hf Hf O Hf O O O O O O Hf Hf Hf O Hf Hf O O O O O O O O O Hf Hf Hf O O O O Hf Hf O O O Hf O O Hf O Hf Hf O Hf O O O O Hf O O O O O O O O O O O O O Ba O Ba Ba Nb O Ba Nb Ba Ba", "tags": "0001110010001000011100110010001011000011000011100001111111001111101111101221112211222212211111211122221112111111111222212222221111212121221222221111111111111111111", "positions_angstrom": [[5.39, 8.342, 5.898], [2.246, 3.444, 5.982], [2.34, 6.485, 7.966], [3.416, 8.919, 10.73], [8.98, 5.307, 10.596], [6.341, 9.236, 13.017], [1.194, 2.421, 5.264], [0.856, 8.887, 6.481], [7.764, 4.309, 10.163], [4.861, 2.137, 6.597], [2.404, 6.354, 6.337], [0.125, 1.775, 7.59], [10.026, 9.874, 10.238], [1.341, 10.381, 6.043], [5.27, 7.155, 8.214], [6.27, 3.005, 6.609], [5.158, 4.375, 8.457], [3.908, 3.348, 10.545], [0.949, 0.278, 10.649], [4.932, 8.716, 10.26], [3.773, 2.955, 5.69], [7.704, 4.504, 8.492], [5.982, 0.412, 14.91], [3.036, 2.764, 12.971], [3.962, 6.274, 5.968], [1.108, 8.76, 8.078], [2.517, 7.647, 10.279], [6.443, 4.4, 7.461], [5.823, 9.786, 6.512], [7.312, 9.922, 5.923], [8.505, 9.875, 14.458], [1.628, 7.661, 5.742], [6.209, 5.47, 12.412], [7.008, 1.736, 11.3], [0.986, 2.712, 8.57], [5.941, 8.342, 9.069], [6.418, 5.698, 6.469], [5.719, 9.681, 8.141], [2.449, 10.134, 10.31], [0.813, 0.369, 12.237], [4.353, 1.982, 8.148], [0.433, 1.247, 6.086], [5.031, 0.62, 6.038], [8.786, 10.09, 6.476], [2.458, 1.958, 16.834], [3.688, 8.891, 12.327], [9.231, 6.805, 16.154], [1.553, 7.498, 8.98], [9.752, 8.802, 6.213], [9.444, 0.815, 5.624], [1.853, 4.984, 5.647], [4.342, 3.029, 12.112], [0.044, 5.2, 10.228], [5.051, 8.27, 13.119], [2.503, 3.496, 17.323], [5.437, 1.815, 12.033], [7.149, 10.481, 13.85], [6.316, 2.513, 9.844], [0.121, 3.906, 9.217], [8.699, 10.322, 8.091], [7.531, 8.466, 9.575], [6.532, 5.123, 10.87], [5.098, 4.341, 12.84], [0.288, 6.672, 9.533], [1.141, 1.711, 9.879], [2.088, 3.343, 7.581], [0.909, 4.968, 11.54], [8.448, 9.9, 9.605], [4.882, 3.015, 9.294], [8.153, 3.003, 11.165], [7.546, 0.402, 10.453], [5.295, 6.881, 6.612], [5.688, 6.324, 16.101], [7.668, 0.606, 24.731], [7.34, 9.356, 22.918], [1.793, 7.465, 19.143], [7.515, 0.803, 19.142], [2.664, 5.941, 20.288], [10.109, 0.611, 24.68], [4.812, 9.362, 22.722], [0.941, 5.823, 18.219], [9.881, 2.276, 20.528], [0.978, 4.106, 23.207], [2.417, 4.104, 24.733], [4.859, 7.61, 24.68], [8.814, 5.856, 24.307], [4.052, 1.483, 16.68], [7.668, 4.106, 24.736], [2.091, 2.356, 22.919], [5.038, 2.435, 20.582], [7.784, 5.581, 20.593], [5.919, 9.9, 18.871], [4.728, 5.867, 20.229], [8.746, 0.218, 20.639], [2.418, 0.605, 24.733], [1.049, 3.35, 20.391], [6.462, 5.648, 19.148], [0.79, 0.655, 21.095], [7.34, 2.357, 22.92], [3.563, 5.855, 24.308], [3.564, 9.354, 24.307], [6.228, 4.107, 23.208], [4.447, 9.043, 16.779], [2.048, 4.38, 19.083], [9.744, 8.936, 20.708], [2.09, 9.356, 22.918], [8.829, 3.97, 20.56], [1.722, 8.075, 17.123], [4.012, 3.891, 19.619], [6.048, 4.279, 21.18], [0.881, 7.763, 21.065], [9.282, 1.788, 18.728], [3.954, 6.622, 18.317], [7.85, 4.057, 15.993], [2.001, 0.089, 19.677], [0.977, 0.606, 23.208], [8.814, 2.356, 24.308], [10.109, 4.111, 24.677], [10.063, 2.363, 22.723], [10.26, 4.882, 14.643], [7.669, 7.606, 24.732], [0.978, 7.606, 23.205], [8.814, 9.356, 24.307], [2.418, 7.604, 24.731], [10.062, 9.365, 22.721], [10.062, 5.865, 22.722], [4.968, 9.492, 20.536], [8.588, 7.393, 20.439], [7.545, 0.304, 17.216], [0.862, 6.682, 16.027], [2.09, 5.854, 22.918], [5.55, 0.097, 16.86], [6.228, 7.606, 23.207], [6.146, 0.657, 21.107], [6.227, 0.605, 23.206], [5.667, 7.592, 20.996], [7.341, 5.855, 22.921], [10.109, 7.611, 24.678], [3.173, 8.916, 19.774], [3.563, 2.355, 24.309], [4.813, 2.362, 22.724], [4.858, 4.11, 24.68], [4.859, 0.607, 24.679], [4.812, 5.864, 22.723], [1.773, 1.098, 18.053], [3.724, 0.888, 20.344], [7.477, 5.667, 13.417], [0.89, 7.596, 14.307], [0.441, 9.243, 19.078], [4.308, 8.001, 14.487], [6.225, 2.295, 18.998], [2.792, 5.977, 15.704], [5.355, 6.857, 12.375], [3.169, 0.413, 13.996], [1.56, 1.59, 15.551], [2.652, 5.948, 13.073], [0.067, 2.825, 12.878], [4.155, 7.175, 16.424], [7.631, 1.146, 12.802], [10.048, 10.478, 16.614], [8.553, 5.413, 15.103], [5.511, 3.993, 17.123], [9.652, 8.434, 12.755]]}, "structure_after_r2SCAN": {"cell_angstrom": [10.5, 10.5, 30.0], "elements": "O Si O Si O O O Si Si Si Si O O O O O O O Si O O O O O O O O Si Si O O O Si Si Si Si O O O O O Si O Si Si O O Si O O O Si Si Si O O Si O O O O O O O O O O Si Si O O Si O O O Hf Hf O O O O Hf Hf O O Hf O O O Hf Hf O Hf O O O O O O Hf Hf Hf O Hf Hf O O O O O O O O O Hf Hf Hf O O O O Hf Hf O O O Hf O O Hf O Hf Hf O Hf O O O O Hf O O O O O O O O O O O O O Ba O Ba Ba Nb O Ba Nb Ba Ba", "tags": "0001110010001000011100110010001011000011000011100001111111001111101111101221112211222212211111211122221112111111111222212222221111212121221222221111111111111111111", "positions_angstrom": [[5.39, 8.342, 5.898], [2.246, 3.444, 5.982], [2.34, 6.485, 7.966], [3.394, 8.95, 10.717], [8.952, 5.294, 10.592], [6.271, 9.224, 13.078], [1.194, 2.421, 5.264], [0.856, 8.887, 6.481], [7.728, 4.3, 10.172], [4.861, 2.137, 6.597], [2.404, 6.354, 6.337], [0.125, 1.775, 7.59], [9.988, 9.874, 10.234], [1.341, 10.381, 6.043], [5.27, 7.155, 8.214], [6.27, 3.005, 6.609], [5.158, 4.375, 8.457], [3.831, 3.301, 10.504], [0.884, 0.288, 10.652], [4.908, 8.744, 10.241], [3.773, 2.955, 5.69], [7.704, 4.504, 8.492], [5.625, 0.519, 14.836], [2.928, 2.606, 12.933], [3.962, 6.274, 5.968], [1.108, 8.76, 8.078], [2.517, 7.661, 10.274], [6.443, 4.4, 7.461], [5.823, 9.786, 6.512], [7.312, 9.922, 5.923], [8.211, 10.054, 14.659], [1.628, 7.661, 5.742], [6.032, 5.451, 12.36], [6.95, 1.748, 11.296], [0.986, 2.712, 8.57], [5.941, 8.342, 9.069], [6.418, 5.698, 6.469], [5.719, 9.681, 8.141], [2.383, 10.141, 10.337], [0.685, 0.378, 12.239], [4.353, 1.982, 8.148], [0.433, 1.247, 6.086], [5.031, 0.62, 6.038], [8.786, 10.09, 6.476], [2.001, 2.236, 16.723], [3.648, 8.951, 12.315], [8.884, 7.04, 15.906], [1.553, 7.498, 8.98], [9.752, 8.802, 6.213], [9.444, 0.815, 5.624], [1.853, 4.984, 5.647], [4.214, 2.97, 12.084], [0.019, 5.201, 10.226], [4.962, 8.28, 13.128], [1.975, 3.769, 17.225], [5.382, 1.837, 11.99], [6.894, 10.573, 13.906], [6.302, 2.533, 9.832], [0.121, 3.906, 9.217], [8.699, 10.322, 8.091], [7.518, 8.471, 9.584], [6.472, 5.119, 10.851], [4.885, 4.355, 12.773], [0.288, 6.665, 9.525], [1.107, 1.711, 9.882], [2.088, 3.343, 7.581], [0.887, 4.974, 11.542], [8.423, 9.912, 9.6], [4.859, 3.019, 9.291], [8.101, 3.009, 11.202], [7.526, 0.414, 10.455], [5.295, 6.881, 6.612], [5.348, 6.653, 16.428], [6.969, 0.968, 24.759], [6.64, 9.718, 22.946], [1.164, 7.816, 19.138], [6.845, 1.09, 19.196], [2.014, 6.238, 20.232], [9.409, 0.973, 24.708], [4.112, 9.725, 22.75], [0.425, 6.148, 18.112], [9.217, 2.62, 20.533], [0.278, 4.468, 23.235], [1.718, 4.467, 24.761], [4.159, 7.973, 24.708], [8.114, 6.218, 24.335], [3.612, 1.805, 16.597], [6.968, 4.468, 24.763], [1.391, 2.718, 22.947], [4.395, 2.802, 20.607], [7.158, 5.953, 20.671], [5.17, 10.259, 18.834], [4.088, 6.227, 20.225], [8.084, 0.57, 20.688], [1.719, 0.967, 24.761], [0.442, 3.522, 20.14], [5.86, 5.992, 19.213], [0.109, 0.991, 21.119], [6.641, 2.72, 22.948], [2.863, 6.218, 24.336], [2.864, 9.717, 24.335], [5.528, 4.47, 23.236], [3.808, 9.399, 16.551], [1.476, 4.666, 18.966], [9.12, 9.304, 20.729], [1.391, 9.718, 22.946], [8.252, 4.372, 20.625], [1.098, 8.447, 17.124], [3.422, 4.235, 19.566], [5.386, 4.627, 21.215], [0.219, 8.091, 21.078], [8.583, 2.128, 18.761], [3.404, 7.136, 18.405], [7.598, 4.267, 16.109], [1.351, 0.505, 19.676], [0.277, 0.968, 23.235], [8.114, 2.719, 24.336], [9.409, 4.474, 24.705], [9.363, 2.726, 22.751], [10.109, 4.992, 14.713], [6.969, 7.968, 24.76], [0.278, 7.969, 23.233], [8.114, 9.718, 24.335], [1.718, 7.967, 24.759], [9.362, 9.728, 22.749], [9.362, 6.227, 22.75], [4.273, 9.852, 20.546], [7.919, 7.788, 20.5], [6.969, 0.566, 17.284], [0.495, 6.988, 15.978], [1.391, 6.217, 22.946], [5.029, 0.364, 16.778], [5.528, 7.968, 23.235], [5.47, 0.984, 21.122], [5.528, 0.968, 23.234], [4.974, 7.965, 21.022], [6.641, 6.218, 22.949], [9.41, 7.974, 24.706], [2.468, 9.315, 19.813], [2.864, 2.718, 24.337], [4.113, 2.724, 22.752], [4.158, 4.472, 24.708], [4.159, 0.97, 24.707], [4.112, 6.227, 22.751], [1.32, 1.354, 17.936], [3.054, 1.273, 20.39], [7.263, 5.597, 13.41], [0.716, 7.856, 14.226], [-0.191, 9.616, 19.096], [4.188, 7.985, 14.471], [5.661, 2.658, 19.095], [2.456, 6.274, 15.79], [5.238, 6.877, 12.345], [2.716, 0.234, 14.092], [1.147, 1.843, 15.417], [2.474, 6.106, 13.124], [0.12, 2.889, 12.962], [3.784, 7.468, 16.499], [7.504, 1.13, 12.813], [9.515, 10.848, 16.721], [8.362, 5.473, 15.053], [5.222, 4.241, 17.141], [9.365, 8.731, 12.837]]}, "run_times": ["melt and quench of 2 cells with the learned potential PET-MAD, 64 runs (163 atoms): 2,901 to 10,385 s each on 4 vCPUs (AMD EPYC, Intel Xeon).", "r²SCAN relaxation, 127 runs (163 atoms): 127 to 1,508 s each on 16 vCPUs (AMD EPYC, Intel Xeon).", "HSE06 single point, 4 runs (163 atoms): 476 to 915 s each on 16 vCPUs (AMD EPYC, Intel Xeon)."]}